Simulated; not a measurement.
{"formula": "Sr11Os4O24", "space_group": "C2/c", "property": "a calculation that gave no result", "of": {"calculation": "magnetocrystalline anisotropy", "settings": {"functional": "r2SCAN", "self-consistent": false}}, "method": {"name": "magnetocrystalline anisotropy, for the crystal as relaxed in r²SCAN", "program": "dft"}, "notes": ["The remaining notes are on the crystal's structure and ground state.", "The ground state's band edges weren't searched for again with spin–orbit coupling, so its gap with that may be too wide. The ground state's two gaps alone don't show whether spin–orbit coupling has inverted the bands.", "The magnetic orders were compared without spin–orbit coupling, which is strong on Os, and can change which is lowest.", "r²SCAN can choose the wrong magnetic order, or give one to a crystal that really has none."], "caution": "The crystal's structure or ground state is in some doubt; see the notes after the results.", "structure": {"cell": {"a": 16.53, "b": 16.03, "c": 11.689, "beta": 134.98}, "sites": [["Sr", "4e", 0, 0.1121, 0.25], ["Sr", "4e", 0, 0.6383, 0.25], ["Sr", "4e", 0, 0.8766, 0.25], ["Sr", "8f", 0.0238, 0.2809, 0.4876], ["Sr", "8f", 0.2049, 0.1372, 0.1922], ["Sr", "8f", 0.2135, 0.469, 0.4395], ["Sr", "8f", 0.237, 0.1127, 0.7821], ["Os", "4a", 0, 0, 0], ["Os", "4b", 0, 0.5, 0], ["Os", "4c", 0.25, 0.25, 0], ["Os", "4d", 0.25, 0.25, 0.5], ["O", "8f", 0.0128, 0.1176, 0.537], ["O", "8f", 0.075, 0.4161, 0.1534], ["O", "8f", 0.0973, 0.4759, 0.9709], ["O", "8f", 0.1042, 0.4213, 0.6672], ["O", "8f", 0.116, 0.0027, 0.5039], ["O", "8f", 0.1205, 0.0181, 0.239], ["O", "8f", 0.1234, 0.2262, 0.2766], ["O", "8f", 0.1325, 0.2687, 0.0037], ["O", "8f", 0.1376, 0.2529, 0.7724], ["O", "8f", 0.1723, 0.334, 0.4983], ["O", "8f", 0.1872, 0.1712, 0.5414], ["O", "8f", 0.2255, 0.1326, 0.9886]], "relaxed_in": "r²SCAN", "starting_structure": "a measured one from the Crystallography Open Database"}, "ground_state": {"method": "r²SCAN", "program": "dft", "energy_above_hull_meV_per_atom": 0, "magnetic_order": "antiferromagnetic"}, "notes_on_the_results": {"notes": ["The anisotropy is not settled, since second variation couldn't be solved, and self-consistent runs alone aren't made for an order of so low a symmetry. The finest k-mesh has 16 points, with a smearing of 0.05 eV.", "The remaining notes are on the crystal's structure and ground state.", "The crystal's structure is within 0.1 Å of space group I4_1/a.", "Without a U, the gap in r²SCAN of a compound with moments on an open d shell can be several times too narrow."]}, "run_times": {"this_calculation": ["r²SCAN single point with force-theorem magnetic anisotropy, stopped by an error (78 atoms, 16 k-points, spin-polarised): 7.7 min on 16 vCPUs (AMD EPYC).", "r²SCAN single point (78 atoms, 16 k-points, spin-polarised): 2.5 min on 16 vCPUs (AMD EPYC).", "pymatgen, Ewald sums of magnetic dipoles: 1 s on 4 vCPUs (AMD EPYC).", "Together these used 2.7 vCPU-hours."]}}